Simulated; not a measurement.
{"film": "amorphous In–Zn oxide (In:Zn = 5:1)", "defect": "one added H", "method": "Plane-wave PAW DFT in VASP 6.6.1, with the potentials In_d, Ga_d_GW, Zn, O and H, at 450 eV, in a periodic amorphous cell of about 72 metal atoms, made self-consistent at the one k-point (¼, ¼, ¼). Each run begins with a rough one in PBEsol, which in a charged cell gives a BRMIX warning, as it starts from neutral atoms. Every run is a single point at a structure that r²SCAN relaxed in our DFT code, in a cell that a learned potential had quenched. A defect's structure is a minimum from a search about one site. It needn't be the lowest there, nor its charge the stable one. The cell has one defect for about 100 O, and a uniform background cancels any charge. Its O are matched to the perfect film's by the least movement, which also names any vacant site, and a distance from the defect is from the nearest of that site and its H. r²SCAN and LAK are meta-GGAs, and HSE06 is a screened hybrid. A quadrupole coupling, as NMR sees it, is C_Q = eQV_zz/h, where V_zz is the largest principal value in size of the electric field gradient at the nucleus, with the atoms at rest and no spin. η is that tensor's asymmetry, from 0 to 1, and near 1 the sign of C_Q means little. Q is 2.85783 for ²H, −25.58 for ¹⁷O, 772 for ¹¹⁵In, 107 for ⁷¹Ga and 122 for ⁶⁷Zn, in mb (Pyykkö, Mol. Phys. 116, 1328, 2018), the last good to 8%. The cores are frozen, so their polarisation is left out. The atoms described are any H, any hydroxyl's O, the nearest metal to any H on metal and, where electrons are trapped, the nearby metal or pair of metals whose spheres gain most s electrons in r²SCAN. Beside an H, those must also match the metals that hold the electrons in our DFT code. If that leaves no O or no metal, the most changed one is added, which is that within 4 Å whose 1s level the defect moves most, up or down. In, Ga and Zn count as bonded to O within 2.65, 2.35 and 2.5 Å, and to H within 2.45, 2.2 and 2.25, and H to O within 1.3.", "film's_making": "The film is modelled by 7 cubic, periodic and stoichiometric cells of 174 atoms, with no surface and no hydrogen of their own. A learned potential cooled each from a melt, at 30 K/ps from 1,900 to 700 K, at no pressure. Most compositions were cooled more slowly, but those like this one then tend to crystallise. 1 more of this film's cells was dropped for beginning to crystallise. r²SCAN relaxed the cells to zero pressure, though a cube keeps a shear stress of about 1 GPa, and aged them: it put a vacancy (neutral, and +2) or a proton at each O, or a hydride beside each metal atom, relaxed, undid that and relaxed again, and kept any form that was over 0.04 eV lower with no O–O or metal–metal bond. A wider search can still find lower ones. A sputtered or ALD film isn't made so, and its structure may differ.", "known_errors": "Against PySCF's r²SCAN with all electrons in 11 small molecules, the gradients at In, Ga and Zn were on average 10 to 12% too small with the usual potentials, and 2 to 4% with semicore ones, which free the next s and p shells. With either they were about 4% too small at O, and 3% too large at H. In four cells of amorphous InGaZnO₄, semicore potentials raised In's by 10%, Ga's by 9% and Zn's by 4%. No value here is corrected for that. In five defects' cells with the usual potentials, a cutoff of 600 eV or four k-points moved an element's in r²SCAN by under 1% on average. No larger cell was tried, and no second code has repeated a film.", "lab_check": "Against seven measured couplings of Zn, Ga and O in crystalline oxides and hydroxides, r²SCAN's median miss was 20%, which misses our bar of 15%, LAK's 20% and HSE06's 18%. r²SCAN's were 20 to 26% too small at three Ga, 43% at the one Zn, and up to 17% too large at three O. With semicore potentials, which we tried afterwards, its median miss was 18%. We found none at In or H, or in a film.", "series": "Quadrupole couplings: added H atoms in amorphous In–Zn oxide (In:Zn = 5:1)", "cell": {"name": "cell 1, site 151", "atoms_with_no_defect": "In60 Zn12 O102", "side_Å": 13.3, "film's_density_g/cm³": 6.63}, "charge": "−1", "hydrogen_is": "H on metal", "atoms_within_4_Å_of_the_defect_or_described_below,_by_their_numbers_in_this_cell,_xyz_in_Å": "H 174: 0.00 0.00 0.00; In 57: -1.40 0.62 1.07; In 13: 1.75 -0.29 -0.75; O 116: 2.02 1.66 -0.03; O 86: -1.98 -1.51 0.92; Zn 69: 0.53 2.68 -0.65; O 83: 1.56 -2.38 -0.15; O 151: -2.63 0.77 -0.87; Zn 68: -2.35 -1.19 -1.23; O 98: 1.14 -0.79 -2.65; O 109: -1.18 2.73 0.39; In 30: -0.42 -2.99 0.61; O 117: -0.35 0.51 3.02; O 118: -1.16 -2.76 -1.39; O 88: 0.26 2.22 -2.67; In 59: -1.78 1.39 -2.96; O 104: 3.72 -0.50 -0.06; O 170: -1.74 -0.73 -3.31; O 110: 0.43 -2.90 2.54; O 156: 2.57 -0.94 2.77; O 168: -3.08 0.58 2.35; In 2: 0.71 -1.20 3.73", "about_this_form": ["This form came from a search for H on metal, which usually isn't the lowest at this charge: in r²SCAN a hydroxyl beside a metal–metal bond is often lower.", "The film doesn't go back once this defect is undone, so its changes include a lasting rearrangement."], "nuclei": [{"nucleus": "²H of atom 174", "is": "an H on metal", "neighbours_(and_how_many_O_each_metal_has)": "In at 1.87 Å (5 O), In at 1.92 Å (4 O); nearest O at 2.61 and 2.65 Å", "C_Q_MHz": {"r²SCAN": 0.071, "LAK": 0.074, "HSE06": 0.074}, "η": {"r²SCAN": 0.03, "LAK": 0.04, "HSE06": 0.03}}, {"nucleus": "¹⁷O of atom 104", "is": "the most changed O within 4 Å", "neighbours_(and_how_many_O_each_metal_has)": "Zn at 2.07 Å (5 O), In at 2.10 Å (4 O), In at 2.21 Å (5 O), In at 2.22 Å (5 O)", "from_the_defect_Å": 3.75, "in_the_perfect_film": "In at 2.05 Å (4 O), In at 2.09 Å (4 O), In at 2.32 Å (5 O), Zn at 2.35 Å (5 O)", "moved_from_there_Å": 0.28, "in_the_perfect_film_in_r²SCAN": {"C_Q_MHz": 3.53, "η": 0.94}, "C_Q_MHz": {"r²SCAN": 2.02, "LAK": 1.89, "HSE06": 2.11}, "η": {"r²SCAN": 0.17, "LAK": 0.2, "HSE06": 0.22}}, {"nucleus": "¹¹⁵In of atom 57", "is": "the nearest metal to an H on metal", "neighbours": "O at 2.11, 2.21, 2.22, 2.23 and 2.30 Å; H at 1.87 Å; nearest metal Zn at 3.08 Å", "from_the_defect_Å": 1.87, "in_the_perfect_film": "O at 2.13, 2.15, 2.17, 2.23, 2.24 and 2.32 Å; nearest metal Zn at 3.08 Å", "moved_from_there_Å": 0.13, "in_the_perfect_film_in_r²SCAN": {"C_Q_MHz": -164, "η": 0.28}, "C_Q_MHz": {"r²SCAN": -179, "LAK": -178, "HSE06": -184}, "η": {"r²SCAN": 0.4, "LAK": 0.4, "HSE06": 0.4}}], "other_atoms_within_4_Å": {"columns": "the atom (and its neighbours), its distance from the defect in Å, C_Q in MHz in the perfect film in r²SCAN, the same here in r²SCAN, LAK and HSE06, and η here in r²SCAN", "rows": ["In 13 (4 O and 1 H, was 4 O) 1.92 310 242 238 257 0.72", "O 116 (In2Zn) 2.61 4.92 5.38 4.94 5.67 0.40", "O 86 (In3Zn) 2.65 2.06 -1.90 -1.70 -2.10 0.81", "Zn 69 (4 O) 2.80 23.4 18.0 18.4 18.4 0.27", "O 83 (In4) 2.85 1.19 1.49 1.43 1.55 0.43", "O 151 (In4Zn) 2.87 1.38 1.64 1.66 1.60 0.87", "Zn 68 (5 O) 2.90 -18.5 -21.1 -21.5 -21.7 0.55", "O 98 (In3) 2.99 5.77 5.64 5.22 5.94 0.51", "O 109 (In3Zn) 3.00 -1.43 -1.76 -1.71 -1.76 0.77", "In 30 (5 O) 3.08 168 194 192 204 0.56", "O 117 (In4) 3.08 2.92 2.90 2.67 3.06 0.31", "O 118 (In2Zn2) 3.30 1.84 -1.73 -1.57 -1.88 0.74", "O 88 (In3Zn) 3.48 -2.74 -2.68 -2.59 -2.84 0.51", "In 59 (6 O) 3.72 192 194 193 203 0.17", "O 170 (In2Zn2) 3.81 -2.27 -2.43 -2.27 -2.65 0.83", "O 110 (In3) 3.88 5.38 5.61 5.22 5.88 0.30", "O 156 (In3) 3.89 4.71 4.67 4.25 4.98 0.15", "O 168 (In3Zn) 3.92 1.90 1.46 -1.30 1.52 0.91", "In 2 (5 O) 3.98 170 188 186 198 0.33"]}, "run_times": ["r²SCAN ground state, with core levels and field gradients, in VASP, 2 runs (174 to 175 atoms): 392 to 740 s each on 16 vCPUs (AMD EPYC, Intel Xeon).", "LAK ground state, with core levels and field gradients, in VASP (175 atoms): 975 s on 16 vCPUs (AMD EPYC).", "HSE06 ground state, with core levels and field gradients, in VASP (175 atoms): 3,795 s on 16 vCPUs (AMD EPYC)."]}